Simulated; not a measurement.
{"formula": "Mg3Au4Zn", "space_group": "P4/mmm", "property": "optical response and colour of a metal", "method": {"name": "r²SCAN", "program": "dft", "known_error": "In our tests on 21 metals, its reflectance near 633 nm missed the measured one by 4 percentage points in the median, but by 19 to 28 in copper, TiN and AuAl₂, and in an earlier test by 38 in VN."}, "notes": ["The spectrum is that of independent particles, without local fields or spin–orbit coupling. The free electrons' damping isn't calculated, but taken as 0.1 eV. The transitions between bands are smeared by 0.1 eV, and their lifetimes, which would smooth peaks and dips, are left out.", "A reflectance is a flat surface's at normal incidence, and the colour is that of its mirror reflection in daylight. They and ε are means over polarisations. The film is free-standing and has that mean ε, and the sunlight is AM1.5G. The sphere is far smaller than the wavelength, and a value for a range is a mean over photon energy.", "r²SCAN puts the filled d bands of Au too high, so any transitions from them begin too low, in a true metal by some tenths of an eV.", "The lowest plasmon is taken as the first energy at which ε₁ rises through zero with an ε₂ under 2, or under 5 if that zero is sharp."], "values": {"unscreened_plasma_energy_of_free_electrons_eV": 8.22, "least_unscreened_plasma_energy_over_polarisations_eV": 7.46, "polarisation_of_plasmon_and_onset": "across c", "lowest_plasmon_eV": null, "interband_onset_eV": null, "reflectance_percent": {"450 nm": 85, "550 nm": 85, "633 nm": 86, "650 nm": 85}, "permittivity_at_633_nm": {"ε1": -31, "ε2": 16}, "interband_ε2": {"0.5 eV": 66, "0.75 eV": 28, "1 eV": 22, "1.25 eV": 25, "1.5 eV": 32, "2 eV": 14, "3 eV": 3.3, "5 eV": 2.7}, "plasmonic_quality_−ε1/ε2_at_633_nm": 1.9, "colour_CIELAB": {"L*": 94, "a*": 0, "b*": 0, "C*": 0}, "sunlight_absorbed_by_an_opaque_piece_percent": 15, "daylight_through_a_10_nm_film_percent": 22, "width_of_hyperbolic_range_eV": 0.0, "absorption_of_a_small_sphere_in_water_um2_per_um3": {"400 to 700 nm": 8.0, "700 to 1350 nm": 2.3}, "mean_interband_ε2_from_800_to_2500_nm": 30}, "structure": {"cell": {"a": 3.263, "c": 12.778}, "sites": [["Mg", "1a", 0, 0, 0], ["Mg", "2g", 0, 0, 0.2562], ["Au", "2h", 0.5, 0.5, 0.1287], ["Au", "2h", 0.5, 0.5, 0.3833], ["Zn", "1b", 0, 0, 0.5]], "relaxed_in": "r²SCAN", "starting_structure": "a calculated one from the Alexandria database"}, "ground_state": {"method": "r²SCAN", "program": "dft", "energy_above_hull_meV_per_atom": 4, "magnetic_order": "none"}, "notes_on_the_results": {"notes": ["The free electrons' plasma energy is 8.22 eV (8.6 across c and 7.5 along c). The plasmon is given for light polarised across c, where the crystal conducts best. That polarisation's ε₁ first rises through zero at 7.66 eV, but with an ε₂ of 2.3 that is too damped to count as a plasmon. With such a loss a zero counts only if its width is under a fifth of its energy, and this one's width is 7.66 eV. That polarisation has no plasmon up to 21 eV.", "Up to 8 eV, the mean ε₂ of the transitions between bands has local peaks of 32 at 1.6 eV and 3.7 at 5.6 eV. For light polarised across c, the ε₂ of the transitions between bands is already over 1 at 0.3 eV, the lowest energy that is looked at, so no onset is given.", "Between 0.5 and 5 eV, a small sphere of it in water absorbs with its most prominent peak at 4.13 eV, where its cross-section for each volume is 204 μm² per μm³ and ε is −3.2 + 2.0i for the polarisation that absorbs most. The sphere's plasmon needs ε₁ near −3.5 and a small ε₂.", "From 7.46 eV to 7.66 eV, ε₁ is negative for one polarisation and positive for another. But to count as hyperbolic it has to be larger in size than ε₂ in both, and no such range is 0.05 eV wide. Within that stretch it comes nearest at 7.55 eV, where ε is −0.08 + 2.4i across c and 0.08 + 2.2i along c."]}, "run_times": {"this_property": ["r²SCAN single point with independent-particle optics (8 atoms, 484 k-points, 242-point k-mesh for the optics, 102 bands, k·p interpolation between the k-points): 79 s on 4 vCPUs (AMD EPYC)."]}}